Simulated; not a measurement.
{"formula": "Sc2Te3", "space_group": "Fddd", "property": "Bader charges", "method": {"name": "r²SCAN+rVV10, with Bader's analysis of the density", "program": "our DFT code", "known_error": "In our tests on over 100 crystals, our DFT code's and VASP's mean charges of an element differed by 0.01 e in the median, and by about 0.3 e at most, in perchlorates, where our DFT code's match a calculation with all the electrons."}, "notes": ["A Bader charge is not an oxidation state: in a salt it's usually smaller, and in an alloy it also counts how the atoms share the space.", "Our own script averages the atoms' charges, and gives any maximum of the density on a bond between two like atoms of a non-metal or metalloid to those atoms.", "The values leave out spin–orbit coupling.", "The remaining notes are on the crystal's structure and ground state.", "With spin–orbit coupling a gap in r²SCAN+rVV10 is usually too narrow, so it needn't be nearer the real one than the gap without."], "caution": "The crystal's structure or ground state is in some doubt; see the notes after the results.", "values": {"mean_charges_e": {"Sc": 1.69, "Te": -1.13}, "mean_basin_volumes_Å3": {"Sc": 11.7, "Te": 41.7}}, "structure": {"origin_choice": 2, "cell": {"a": 8.254, "b": 11.663, "c": 24.683}, "sites": [["Sc", "16g", 0.125, 0.125, 0.0429], ["Sc", "16g", 0.125, 0.125, 0.3746], ["Te", "16e", 0.378, 0.125, 0.125], ["Te", "32h", 0.1247, 0.375, 0.5419]], "relaxed_in": "r²SCAN+rVV10", "starting_structure": "a measured one from the Crystallography Open Database"}, "ground_state": {"method": "r²SCAN+rVV10", "program": "our DFT code", "energy_above_hull_meV_per_atom": 0, "magnetic_order": "none"}, "notes_on_the_results": {"notes": ["The remaining notes are on the crystal's structure and ground state.", "In r²SCAN+rVV10, a gap as narrow as this crystal's is often half the real one, or less."]}, "run_times": {"this_property": ["Our DFT code, r²SCAN+rVV10 single point with Bader charges (20 atoms, 96 k-points): 49 s on 16 vCPUs (Intel Xeon)."]}}